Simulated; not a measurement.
{"formula": "Hf2MnSi2", "space_group": "C2/m", "property": "plasma frequency and Fermi velocity", "method": {"name": "r²SCAN", "program": "The DFT code and BoltzTraP2 26.3.1", "known_error": "In our tests on 28 metals, its plasma frequencies missed the measured ones by 13% in the median and were mostly too high, most of all in the magnets Fe and FeSn, at 1.7 and 2.6 times the measured."}, "notes": ["BoltzTraP2 interpolated the bands from 3770 irreducible k-points. The sums over the Fermi surface are at 300 K, without spin–orbit coupling. The plasma frequency is Drude's, unscreened. All electrons are taken to have one mean free path λ, which isn't calculated. Correlations that make electrons heavier are left out.", "These are the figures of the magnetic order that is given, and can change much with that order.", "The remaining notes are on the crystal's structure and ground state.", "r²SCAN can give a metal moments that are too large, or that the real one lacks, and can choose the wrong order."], "values": {"plasma_frequency_eV": 2.04, "rms_fermi_velocity_1e5_m_per_s": 2.13, "resistivity_times_mean_free_path_1e-16_ohm_m2": 29.6, "lowest_plasma_frequency_eV": 1.51, "highest_plasma_frequency_eV": 2.37, "resistivity_times_mean_free_path_along_best_axis_1e-16_ohm_m2": 23.1, "resistivity_times_mean_free_path_along_worst_axis_1e-16_ohm_m2": 48.9}, "structure": {"cell": {"a": 10.23, "b": 3.796, "c": 9.472, "beta": 118.7}, "sites": [["Hf", "4i", 0.0087, 0, 0.1786], ["Hf", "4i", 0.1935, 0, 0.6066], ["Mn", "4i", 0.2798, 0, 0.1278], ["Si", "4i", 0.3681, 0, 0.9332], ["Si", "4i", 0.4828, 0, 0.617]], "relaxed_in": "r²SCAN", "starting_structure": "a calculated one from the Open Quantum Materials Database"}, "ground_state": {"method": "r²SCAN", "program": "dft", "energy_above_hull_meV_per_atom": 42, "magnetic_order": "antiferromagnetic"}, "notes_on_the_results": {"notes": ["The plasma frequency is 2.37 eV at 10° from c, 2.14 along b and 1.51 at 10° from the normal to the bc plane, with a root mean square of 2.04. On their own k-mesh, these sums have 0.57 states per eV and atom at the Fermi level.", "The resistivity times λ is 23.1 × 10⁻¹⁶ Ω m² at 2° from c, 26.6 along b and 48.9 at 2° from the normal to the bc plane, with a harmonic mean of 29.6."]}, "run_times": {"this_property": ["r²SCAN single point with band energies, 18 runs (20 atoms, 270 k-points, spin-polarised): from 52 s (bands at 72 k-points) to 3.0 min (bands at 475 k-points) on 16 vCPUs (AMD EPYC), summing to 39 min.", "BoltzTraP2, band interpolation and Boltzmann transport, 4 runs (20 atoms, 16 bands): from 4 s (72 irreducible k-points) to 16 s (1,296 irreducible k-points) on 4 vCPUs (AMD EPYC), summing to 31 s.", "BoltzTraP2, band interpolation and Boltzmann transport (20 atoms, 16 bands, 3,770 irreducible k-points): 37 s on 32 vCPUs (AMD EPYC).", "Together these used 11 vCPU-hours."]}}